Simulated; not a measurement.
{"formula": "Ti5In", "space_group": "Cmmm", "property": "magnetic ground state among collinear orders", "method": {"name": "r²SCAN", "program": "dft", "known_error": "On metals with no moment on V to Ni or in an f shell in our tests, it told rightly whether a magnet has a net moment or is an antiferromagnet in 4 of 7, gave moments to 7 of 18 that have no magnetic order, and made weak magnets' moments several times too large."}, "notes": ["The moments are spins alone, and a site's is that within a sphere whose radius is about 0.4 of its atom's shortest bond.", "A label such as Ti1 counts that element's sites, in the structure's order.", "r²SCAN can give a metal moments that are too large, or that the real one lacks, and can choose the wrong order."], "caution": "Some of these results are doubtful; see the notes after them.", "values": {"magnetic_order": "antiferromagnetic", "kind_of_order_is_decided_in_this_method": true, "net_moment_μB_per_formula_unit": 0.0, "site_moments_μB": {"Ti1": [1.15, -1.15], "Ti2": [0.19, -0.19]}, "list_of_orders": [{"order": "the ground state's order (spins opposed in all of the Ti2–Ti2 pairs at 2.82 Å, none of the Ti1–Ti1 pairs at 4.10 Å and all at 4.14 Å)", "energy_meV_per_magnetic_atom": -44}, {"order": "spins opposed in all of the Ti1–Ti1 pairs at 4.10 Å and none at 4.14 Å (1.2 μB on only 1/5 of the Ti)", "energy_meV_per_magnetic_atom": -30}, {"order": "spins opposed in none of the Ti1–Ti1 pairs at 4.10 Å and all at 4.14 Å (1.1 μB on only 1/5 of the Ti)", "energy_meV_per_magnetic_atom": -25}, {"order": "parallel spins", "energy_meV_per_magnetic_atom": 0}]}, "structure": {"cell": {"a": 4.113, "b": 12.72, "c": 4.132}, "sites": [["Ti", "2a", 0, 0, 0], ["Ti", "4i", 0, 0.3266, 0], ["Ti", "4j", 0, 0.1729, 0.5], ["In", "2c", 0.5, 0, 0.5]], "relaxed_in": "r²SCAN", "starting_structure": "a calculated one from the Alexandria database"}, "ground_state": {"method": "r²SCAN", "program": "dft", "energy_above_hull_meV_per_atom": 5}, "notes_on_the_results": {"notes": ["By their coarse meshes of k-points, the list's energies can be several meV off.", "Spins are parallel out to 4.11 Å, and opposed in all of the Ti1–Ti1 pairs at 4.13 Å and in all at 5.83 Å.", "This is the lowest state found from eight collinear starts. The list's distances and energies, per magnetic atom, are from rougher runs with fewer k-points, on the structure relaxed from parallel spins. With the two compared states relaxed and with the full k-points, this state lies 47 meV per magnetic atom below parallel spins. The list leaves out further states, from +6.9 up. The atoms that count as magnetic here are 1/5 of the Ti."]}}